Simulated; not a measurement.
{"material": "amorphous SiO₂/largely crystalline HfO₂ with an oxide layer of 50% Tc and 50% Yb", "family": "dipole layers between amorphous silica and largely crystalline hafnia", "design": {"dopant": "Tc", "codopant": "Yb", "share": 50}, "added_cations_1e14_per_cm2": {"Tc": 3.63, "Yb": 3.63}, "method": "Learned potentials made this structure. NEP89 quenched the two films, and PET-MAD relaxed them, and then, with every mass set to 25 u, melted the middle of the stack at 5000 K, held it at 3200 K for 4.5 ps, cooled it to 1400 K in 9 ps and then to 100 K, and relaxed it. r²SCAN in VASP at 420 eV (PAW, Γ point, dipole correction) then relaxed it for up to 12 steps, towards 0.12 eV/Å. Atoms tagged 0 stayed where the potentials put them, and those tagged 2 moved as one body. A threshold shift is the vacuum step of a blank, which is the same stack with a layer of HfO₂, less this stack's. The learned potential is poor for open 4f shells, so it melted Lu in place of Yb, and only the DFT relaxation tells the two apart. There Yb is trivalent, with its 4f electrons held in the core, so their levels are left out of the gap. In trials with Tc alone, no chain of bonds joined the silica to the hafnia in 8 of 11 cells. The shift of such a cell is that of two separate faces with the oxide between them, and not of a bonded gate stack. Our DFT code has no PAW file of Eu, Gd or Yb with 4f in the core, so VASP calculated these cells. The undoped ones are our DFT code's.", "check_against_measurements": "This method missed its check: for six elements, differences between mean shifts were 0.32 V off, where 0.25 was allowed and predicting no change gives 0.44. That supports a large change's direction, and not its size. The other quantities are unchecked. No measured shift was compared for Tc. No measured shift was compared for Yb.", "limits": "There is no silicon channel, gate metal or fixed charge, and the layer was put at the interface by hand. The potentials have no explicit long-range electrostatics. PET-MAD's energies favour large dipoles more than r²SCAN's do, so it probably exaggerates differences between layers. The slab's free faces can set its gap. The melt's height is fixed by an assumed volume for each oxide, which the added thickness mostly repeats.", "note": "This is one small glass. Its step scatters from glass to glass by 0.6 to 1.2 V, depending on the layer, so only the mean of many is a prediction. A state's shares are of its weight inside VASP's PAW spheres, and another division would give other shares.", "zero_of_the_shifts": "The blank only adds HfO₂ to HfO₂, which should shift nothing, yet its vacuum step lies 0.26 ± 0.05 V from that of the stack with no layer, for an unknown cause. So the zero of these shifts is unsure by about that much, and those from the blank were mostly more negative than the measured ones.", "left_out_of_the_mean_because": "the gap was under 0.2 eV", "r2SCAN": {"vacuum_step_hafnia_less_silica_eV": -1.75, "slab_gap_eV": 0.142, "highest_filled_state_shares": {"O": 0.96, "Si": 0.01, "Hf": 0.0, "Tc": 0.0, "Yb": 0.03}, "lowest_empty_state_shares": {"O": 0.32, "Si": 0.0, "Hf": 0.06, "Tc": 0.62, "Yb": 0.0}, "threshold_shift_V": -0.091, "largest_force_left_eV_per_angstrom": 0.643, "dopants": {"Tc": {"effective_coordination_number": 4.07, "oxygen_bond_angstrom": 1.729, "share_of_its_oxygens_on_Si": 0.06, "share_of_its_oxygens_on_Hf": 0.47}, "Yb": {"effective_coordination_number": 5.01, "oxygen_bond_angstrom": 2.167, "share_of_its_oxygens_on_Si": 0.32, "share_of_its_oxygens_on_Hf": 0.63}}, "Si_O_Si_bridges": 42, "oxygens_on_one_Si": 12, "O_O_bonds": 0}, "structure_from_the_learned_potentials": {"cell_angstrom": [10.5, 10.5, 31.0], "elements": "O Si O Si O O Si Si O Si O Si O O O O Si O O O O Si Si O O O Si O O O O O Si O O O O Si O O O O Si O O Si Si Si O O O Si O O Si O O O O O O Si Si O O O O O Si Si Si Si O Hf O O Hf O O O Hf Hf O O O Hf O Hf O Hf O O Hf O O O O Hf O O O O O Hf Hf O O Hf Hf O O Hf Hf O Hf O O Hf O O O O O O O O Hf O Hf O Hf O O O O O O Hf O O O Hf Hf Hf Tc O O Yb O O Tc Yb Tc O O O O Yb O Yb O O O O O O O O O O O Tc", "tags": "0011100001111100010101111001100101010111011010111111001101100000000000111122222221121211112122221211111121212222222221211112222111221212111121111111111111111111111111111111", "positions_angstrom": [[10.264, 2.8, 5.524], [2.263, 7.018, 7.068], [3.074, 5.247, 10.191], [9.391, 7.244, 19.016], [3.988, 7.454, 11.208], [3.798, 2.827, 8.313], [10.419, 5.594, 7.563], [8.931, 3.667, 6.032], [3.517, 6.931, 6.065], [5.433, 7.968, 11.802], [4.919, 0.524, 10.583], [4.284, 1.529, 11.701], [5.213, 1.203, 13.026], [6.142, 8.716, 10.542], [2.628, 7.058, 8.648], [5.298, 7.05, 7.889], [6.586, 6.3, 8.481], [7.358, 9.846, 18.082], [7.691, 7.498, 8.546], [8.719, 6.385, 10.707], [1.378, 5.684, 6.885], [8.845, 1.031, 10.816], [5.097, 10.363, 13.968], [9.221, 2.386, 9.991], [10.415, 0.284, 10.852], [4.754, 1.205, 6.372], [3.985, 2.627, 6.708], [7.629, 0.275, 10.131], [1.815, 3.007, 10.152], [5.816, 10.239, 8.342], [1.142, 0.468, 6.154], [5.313, 9.006, 13.042], [9.658, 3.0, 8.594], [9.36, 8.699, 19.823], [2.437, 2.69, 6.16], [2.667, 7.424, 17.019], [10.167, 6.987, 8.34], [7.32, 5.709, 11.272], [4.347, 3.009, 10.958], [0.476, 7.23, 18.744], [7.506, 3.908, 5.246], [1.57, 8.167, 10.588], [6.112, 10.206, 9.915], [3.308, 9.922, 7.464], [8.439, 1.648, 12.25], [5.055, 7.336, 6.302], [0.548, 9.343, 10.003], [9.025, 7.355, 9.446], [6.406, 5.578, 9.917], [3.586, 10.304, 17.26], [9.545, 8.754, 9.989], [3.266, 3.572, 9.834], [1.452, 8.335, 6.56], [1.031, 9.946, 8.56], [2.819, 6.913, 10.224], [5.933, 10.489, 15.319], [5.306, 8.948, 6.078], [10.247, 8.25, 13.633], [7.696, 4.314, 11.975], [5.923, 6.235, 5.436], [10.247, 4.506, 8.746], [1.723, 9.815, 7.139], [6.281, 4.722, 6.007], [6.855, 5.044, 7.497], [4.933, 3.802, 6.079], [8.547, 2.899, 7.415], [9.44, 5.187, 6.342], [0.447, 2.175, 8.009], [0.943, 2.064, 6.439], [4.836, 10.209, 7.036], [2.757, 10.421, 15.845], [8.618, 3.236, 12.851], [4.036, 2.598, 21.393], [7.57, 9.677, 20.07], [0.665, 6.434, 25.69], [0.66, 8.876, 25.752], [9.414, 2.488, 25.329], [2.41, 6.483, 23.732], [4.16, 6.433, 25.689], [2.412, 1.236, 23.748], [2.41, 7.729, 25.321], [7.039, 6.03, 18.102], [2.056, 1.34, 16.174], [9.411, 9.208, 23.939], [8.829, 0.876, 19.783], [5.913, 2.488, 25.33], [0.667, 0.032, 18.353], [4.384, 3.89, 19.738], [8.536, 6.156, 19.88], [2.557, 6.74, 21.523], [5.908, 6.487, 23.731], [6.181, 3.048, 20.129], [0.664, 5.071, 24.214], [2.411, 3.954, 23.932], [7.662, 8.876, 25.754], [0.662, 3.633, 25.748], [7.672, 0.016, 22.018], [9.411, 7.732, 25.322], [8.02, 4.193, 18.395], [4.247, 5.266, 22.01], [7.401, 5.29, 22.083], [0.835, 5.219, 21.883], [4.199, 0.116, 22.129], [1.135, 8.866, 19.707], [4.162, 10.322, 24.23], [0.634, 0.517, 22.001], [9.414, 6.484, 23.735], [2.335, 1.298, 18.278], [7.663, 10.324, 24.232], [5.913, 3.958, 23.935], [7.663, 1.191, 25.707], [2.412, 2.486, 25.33], [0.662, 10.323, 24.231], [9.415, 3.954, 23.93], [7.665, 5.07, 24.211], [0.665, 1.189, 25.706], [4.16, 8.874, 25.75], [7.878, 4.147, 20.496], [4.163, 1.188, 25.705], [9.211, 9.753, 15.693], [2.581, 4.976, 20.138], [2.666, 0.038, 19.982], [7.662, 2.591, 21.96], [5.913, 9.212, 23.942], [7.665, 3.633, 25.745], [5.912, 1.24, 23.748], [5.911, 7.73, 25.321], [3.941, 5.021, 17.82], [9.286, 1.397, 21.647], [3.531, 10.218, 14.482], [4.161, 5.07, 24.213], [2.411, 9.209, 23.939], [10.003, 4.448, 16.209], [9.413, 1.235, 23.749], [9.988, 1.876, 16.043], [7.66, 6.436, 25.685], [4.2, 7.801, 22.009], [2.533, 1.222, 21.643], [1.143, 8.145, 21.535], [8.506, 7.276, 17.656], [4.161, 3.631, 25.746], [7.957, 3.616, 16.317], [5.888, 1.604, 21.589], [5.818, 6.503, 21.645], [0.897, 4.201, 20.376], [0.236, 0.442, 13.659], [10.191, 3.472, 12.716], [0.99, 2.109, 11.759], [7.432, 1.867, 17.042], [2.909, 7.825, 19.742], [0.678, 3.164, 16.072], [4.387, 9.193, 20.458], [4.053, 6.494, 16.876], [6.434, 6.73, 12.201], [6.342, 8.141, 20.5], [8.055, 3.284, 14.363], [1.629, 3.521, 14.744], [5.805, 0.558, 17.328], [9.794, 3.3, 20.963], [9.1, 0.5, 17.658], [4.234, 6.201, 15.236], [4.071, 2.322, 18.504], [1.483, 3.223, 17.619], [6.671, 5.074, 16.414], [5.431, 7.396, 17.543], [1.489, 9.324, 15.653], [5.838, 5.489, 19.77], [2.782, 1.212, 12.126], [5.809, 0.334, 19.991], [1.652, 2.496, 20.136], [0.138, 4.783, 19.043], [0.028, 9.567, 14.62]]}, "structure_after_r2SCAN": {"cell_angstrom": [10.5, 10.5, 31.0], "elements": "O Si O Si O O Si Si O Si O Si O O O O Si O O O O Si Si O O O Si O O O O O Si O O O O Si O O O O Si O O Si Si Si O O O Si O O Si O O O O O O Si Si O O O O O Si Si Si Si O Hf O O Hf O O O Hf Hf O O O Hf O Hf O Hf O O Hf O O O O Hf O O O O O Hf Hf O O Hf Hf O O Hf Hf O Hf O O Hf O O O O O O O O Hf O Hf O Hf O O O O O O Hf O O O Hf Hf Hf Tc O O Yb O O Tc Yb Tc O O O O Yb O Yb O O O O O O O O O O O Tc", "tags": "0011100001111100010101111001100101010111011010111111001101100000000000111122222221121211112122221211111121212222222221211112222111221212111121111111111111111111111111111111", "positions_angstrom": [[10.264, 2.8, 5.524], [2.263, 7.018, 7.068], [3.132, 5.258, 10.185], [9.583, 7.387, 18.858], [4.016, 7.477, 11.222], [3.798, 2.827, 8.313], [10.419, 5.594, 7.563], [8.931, 3.667, 6.032], [3.517, 6.931, 6.065], [5.48, 7.968, 11.796], [4.951, 0.496, 10.584], [4.31, 1.524, 11.664], [5.245, 1.243, 12.995], [6.177, 8.692, 10.518], [2.628, 7.058, 8.648], [5.298, 7.05, 7.889], [6.586, 6.3, 8.481], [7.481, 9.956, 17.98], [7.691, 7.498, 8.546], [8.725, 6.378, 10.699], [1.378, 5.684, 6.885], [8.88, 1.01, 10.803], [5.182, 10.396, 13.924], [9.235, 2.373, 9.987], [10.442, 0.264, 10.842], [4.754, 1.205, 6.372], [3.985, 2.627, 6.708], [7.651, 0.265, 10.134], [1.83, 3.037, 10.16], [5.816, 10.239, 8.342], [1.142, 0.468, 6.154], [5.446, 9.029, 13.03], [9.658, 3.0, 8.594], [9.526, 8.85, 19.658], [2.437, 2.69, 6.16], [2.825, 7.183, 16.8], [10.167, 6.987, 8.34], [7.335, 5.697, 11.261], [4.368, 3.001, 10.934], [0.671, 7.4, 18.618], [7.506, 3.908, 5.246], [1.599, 8.167, 10.592], [6.142, 10.187, 9.902], [3.308, 9.922, 7.464], [8.518, 1.641, 12.247], [5.055, 7.336, 6.302], [0.566, 9.331, 9.998], [9.028, 7.353, 9.44], [6.41, 5.574, 9.917], [3.689, 10.316, 17.201], [9.565, 8.738, 10.003], [3.286, 3.584, 9.818], [1.452, 8.335, 6.56], [1.031, 9.946, 8.56], [2.853, 6.924, 10.222], [5.966, 10.618, 15.301], [5.306, 8.948, 6.078], [10.344, 8.167, 13.656], [7.73, 4.298, 11.952], [5.923, 6.235, 5.436], [10.247, 4.506, 8.746], [1.723, 9.815, 7.139], [6.281, 4.722, 6.007], [6.855, 5.044, 7.497], [4.933, 3.802, 6.079], [8.547, 2.899, 7.415], [9.44, 5.187, 6.342], [0.447, 2.175, 8.009], [0.943, 2.064, 6.439], [4.836, 10.209, 7.036], [2.873, 10.393, 15.775], [8.665, 3.235, 12.814], [4.231, 2.731, 21.191], [7.735, 9.802, 19.948], [0.846, 6.63, 25.502], [0.841, 9.072, 25.564], [9.596, 2.684, 25.141], [2.592, 6.679, 23.544], [4.342, 6.629, 25.501], [2.593, 1.432, 23.56], [2.592, 7.925, 25.133], [7.254, 6.156, 17.945], [2.195, 1.342, 16.041], [9.592, 9.404, 23.751], [9.001, 0.988, 19.646], [6.095, 2.684, 25.142], [0.815, 0.173, 18.255], [4.632, 3.938, 19.527], [8.725, 6.309, 19.726], [2.748, 6.923, 21.372], [6.09, 6.683, 23.543], [6.393, 3.125, 19.919], [0.845, 5.266, 24.026], [2.593, 4.15, 23.744], [7.844, 9.072, 25.566], [0.843, 3.828, 25.56], [7.843, 0.202, 21.86], [9.593, 7.928, 25.134], [8.284, 4.338, 18.267], [4.397, 5.44, 21.826], [7.582, 5.451, 21.909], [1.015, 5.347, 21.67], [4.386, 0.276, 21.956], [1.282, 9.035, 19.61], [4.343, 10.518, 24.042], [0.813, 0.695, 21.808], [9.596, 6.68, 23.547], [2.499, 1.378, 18.117], [7.844, 10.52, 24.044], [6.095, 4.154, 23.747], [7.844, 1.386, 25.519], [2.594, 2.681, 25.142], [0.843, 10.518, 24.042], [9.597, 4.15, 23.742], [7.846, 5.266, 24.023], [0.846, 1.384, 25.518], [4.341, 9.07, 25.562], [8.038, 4.307, 20.33], [4.344, 1.384, 25.517], [9.323, 9.745, 15.666], [2.78, 5.043, 19.9], [2.819, 0.162, 19.855], [7.853, 2.765, 21.78], [6.094, 9.408, 23.754], [7.847, 3.829, 25.556], [6.094, 1.436, 23.56], [6.092, 7.926, 25.133], [4.221, 4.909, 17.641], [9.459, 1.573, 21.476], [3.617, 10.148, 14.407], [4.343, 5.266, 24.025], [2.592, 9.404, 23.751], [10.19, 4.501, 15.997], [9.594, 1.43, 23.561], [10.123, 1.927, 15.945], [7.841, 6.631, 25.497], [4.375, 7.962, 21.829], [2.732, 1.37, 21.483], [1.31, 8.285, 21.423], [8.715, 7.392, 17.484], [4.342, 3.827, 25.558], [8.142, 3.678, 16.241], [6.087, 1.741, 21.426], [5.993, 6.639, 21.469], [1.121, 4.345, 20.179], [0.371, 0.358, 13.628], [10.238, 3.499, 12.733], [1.013, 2.095, 11.757], [7.585, 1.959, 17.004], [3.045, 7.963, 19.602], [0.833, 3.194, 15.899], [4.555, 9.335, 20.272], [4.269, 6.365, 16.659], [6.457, 6.714, 12.203], [6.516, 8.262, 20.333], [8.116, 3.283, 14.331], [1.8, 3.482, 14.574], [5.905, 0.707, 17.3], [9.999, 3.447, 20.711], [9.224, 0.568, 17.529], [4.448, 6.027, 15.036], [4.262, 2.321, 18.363], [1.664, 3.282, 17.437], [6.857, 5.137, 16.321], [5.562, 7.363, 17.354], [1.596, 9.3, 15.644], [6.077, 5.57, 19.619], [2.812, 1.171, 12.082], [5.99, 0.458, 19.853], [1.826, 2.638, 19.988], [0.344, 4.979, 18.872], [0.137, 9.503, 14.601]]}, "run_times": ["melt and quench of 2 cells with the learned potential PET-MAD, 64 runs (172 atoms): 3,918 to 6,129 s each on 4 vCPUs (AMD EPYC).", "r²SCAN relaxation in VASP, 125 runs (172 atoms): 1,512 to 23,569 s each on 16 vCPUs (AMD EPYC, Intel Xeon).", "HSE06 single point in VASP, 4 runs (172 atoms): 1,584 to 2,868 s each on 16 vCPUs (AMD EPYC).", "r²SCAN relaxation in VASP, with no result as it passed its time limit, 2 runs: 24,004 s each on 16 vCPUs (AMD EPYC)."]}